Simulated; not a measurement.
{"material": "amorphous Ti₈₃Si₁₇ oxide", "family": "optical oxide films and glasses", "design": {"base": "Ti", "second": "Si", "second_percent": 17, "third": null, "third_percent": 0, "fourth": null, "fourth_percent": 0}, "nominal_atomic_percent": {"O": 66.67, "Si": 5.67, "Ti": 27.67}, "method": "One cell of this glass, which learned potentials quenched from the melt and DFT then relaxed. One cell's values scatter about the glass's. Springs kept the hot anions from pairing. So fast a quench leaves more disorder than a real glass has, and the composition may really crystallise or unmix. VASP then calculated the cells in r²SCAN+rVV10 at one k-point, without spin. A cell counts as relaxed if no force is over 0.15 eV/Å. A learned potential proposes how the ions follow a strain or a field, and directions in which it slides are pinned. That can leave one cell's modulus a fifth too high. The moduli are Voigt's averages, an upper bound. Neighbours are counted within 1.32 times the cation's usual distance to its three nearest anions, and their means are over the cations. The mean bond length averages each kind of bond's median. The formation energy is from the elements' crystals and molecules, whose runs had their own cutoff and k-meshes, with no correction. The electrons' responses are plain r²SCAN's. The spectrum is of independent electrons on a finer mesh, with the empty bands raised by HSE06's shift. Tauc's line is fitted where α is 30,000 to 200,000 per cm, and no gap is given where it ends well below the cells' lowest transitions. The index is at 633 nm, from ε∞ in a finite field, with that spectrum's dispersion.", "check_against_measurements": {"summary": "Against measurements on dense films and bulk glasses of oxides and oxynitrides, this method's mean error, and its root-mean-square error in a change, were: density 1% low and 5% (45 cases); Young's modulus 18% low and 21% (29 cases); index 1% high and 3% (34 cases); dielectric constant κ 3% low and 37% (76 cases); Tauc gap 13% low and 23% (31 cases, and 1 with no value). Over amorphous materials of all sorts, they were 1% high and 2% for 50 bond lengths, and 1% high and 13% for 53 coordination numbers. No formation energy or thermal conductivity was compared.", "properties": {"density": {"bar": "met", "least_change_taken_as_resolved": "12%"}, "Young's modulus": {"bar": "missed, with an error in a change of 21% (23% among films), against a bar of 11% and 64% for predicting no change", "least_change_taken_as_resolved": "26%"}, "refractive index": {"bar": "missed, with an error in a change of 4.1% among films, against a bar of 3.5% and 19% for predicting no change", "least_change_taken_as_resolved": "7%"}, "dielectric constant κ": {"bar": "missed, with an error in a change of 37% (45% among films), against a bar of 15% and 90% for predicting no change", "least_change_taken_as_resolved": "57%"}, "Tauc gap": {"bar": "missed, with an error in a change of 23%, against a bar of 9% and 39% for predicting no change", "least_change_taken_as_resolved": "26%"}, "mean bond length": {"bar": "missed, with an error in a change of 2.7% among films, against a bar of 2% and 22% for predicting no change", "least_change_taken_as_resolved": "4%"}, "mean coordination number": {"bar": "missed, with an error in a change of 13% (15% among films), against a bar of 10% and 69% for predicting no change", "least_change_taken_as_resolved": "17%"}}}, "atoms_in_the_cell": {"O": 68, "Si": 6, "Ti": 28}, "density_g_per_cm3": 3.553, "youngs_modulus_gpa": 108.821, "mean_coordination": 5.294, "mean_bond_length_angstrom": 1.901, "formation_energy_ev_per_atom": -3.204, "static_dielectric_constant": 22.813, "refractive_index": 2.23, "tauc_gap_ev": 4.016, "bulk_modulus_gpa": 85.574, "shear_modulus_gpa": 42.242, "electronic_dielectric_constant": 4.691, "hse06_gap_between_levels_at_gamma_ev": 4.112, "failures": [], "structure_from_the_learned_potential": {"cubic_cell_side_angstrom": 10.683, "positions_angstrom": {"O": [[9.359, 4.904, 4.459], [5.988, 9.896, 1.601], [6.02, 3.38, 8.195], [5.945, 1.437, 3.972], [7.787, 3.043, 5.212], [0.191, 9.881, 9.684], [7.078, 8.694, 7.083], [10.554, 4.203, 7.571], [7.904, 5.18, 6.359], [5.047, 8.578, 3.935], [2.715, 3.216, 10.489], [10.609, 5.878, 9.933], [4.881, 2.917, 5.942], [7.418, 7.663, 2.028], [6.452, 6.421, 8.14], [0.042, 2.512, 9.814], [0.111, 9.582, 6.27], [9.368, 7.141, 7.815], [8.632, 10.015, 0.494], [4.657, 7.805, 6.478], [8.724, 0.728, 5.919], [8.562, 10.587, 8.524], [4.702, 4.914, 9.821], [2.778, 10.162, 7.041], [9.397, 8.808, 2.966], [5.058, 9.862, 8.497], [0.463, 0.999, 7.468], [6.918, 5.44, 0.265], [5.87, 8.026, 10.273], [2.15, 3.596, 6.144], [8.916, 2.926, 2.942], [9.835, 0.591, 3.825], [0.782, 7.944, 0.335], [1.129, 4.593, 3.848], [10.319, 1.11, 0.985], [4.757, 6.182, 1.634], [7.524, 5.377, 2.72], [3.812, 7.399, 9.018], [9.053, 4.144, 0.803], [1.156, 2.31, 2.652], [1.059, 7.812, 4.696], [10.531, 2.67, 5.318], [10.033, 6.071, 2.109], [6.504, 6.695, 4.888], [8.289, 4.357, 8.955], [4.049, 1.597, 8.128], [2.302, 0.849, 0.956], [2.563, 10.413, 9.397], [8.658, 7.54, 10.486], [8.07, 1.844, 10.279], [7.287, 9.912, 4.266], [3.766, 6.297, 4.607], [1.178, 5.99, 6.258], [3.24, 8.712, 0.727], [2.365, 4.789, 8.409], [0.835, 4.264, 1.22], [0.903, 8.062, 8.049], [3.5, 2.716, 3.768], [8.985, 7.623, 5.368], [6.227, 3.106, 1.321], [2.631, 5.894, 0.06], [1.629, 0.959, 4.744], [3.728, 0.031, 3.134], [6.293, 1.018, 6.992], [7.912, 0.896, 2.308], [0.958, 9.907, 2.192], [2.002, 6.695, 2.522], [5.711, 4.115, 3.785]], "Si": [[5.001, 2.725, 4.353], [4.947, 7.35, 4.968], [1.414, 4.635, 7.139], [3.715, 0.016, 8.259], [3.118, 4.621, 9.822], [5.308, 2.246, 7.338]], "Ti": [[9.434, 0.681, 9.99], [8.447, 6.196, 1.064], [8.004, 8.304, 3.855], [8.131, 1.421, 4.118], [9.89, 4.168, 9.604], [7.589, 10.492, 7.067], [0.097, 7.724, 6.227], [1.277, 2.438, 0.665], [1.787, 2.914, 4.497], [7.322, 4.905, 4.533], [6.455, 4.863, 9.115], [7.919, 2.524, 1.261], [1.157, 10.016, 7.931], [4.166, 7.267, 0.161], [10.371, 7.702, 9.49], [1.787, 9.724, 0.362], [7.872, 7.006, 6.884], [1.093, 6.229, 1.101], [1.966, 6.291, 4.315], [10.224, 4.229, 2.671], [9.66, 10.494, 2.167], [5.238, 8.041, 8.188], [5.927, 4.872, 1.844], [9.351, 3.877, 5.98], [5.462, 10.243, 3.277], [7.14, 8.838, 0.641], [10.68, 0.744, 5.735], [2.036, 0.559, 2.879]]}}, "structure_relaxed_by_dft": {"cubic_cell_side_angstrom": 10.666, "positions_angstrom": {"O": [[9.352, 4.904, 4.462], [6.003, 9.931, 1.61], [6.098, 3.345, 8.143], [5.947, 1.479, 3.914], [7.756, 3.051, 5.212], [0.173, 9.834, 9.643], [7.048, 8.678, 7.099], [10.554, 4.151, 7.544], [7.976, 5.143, 6.391], [5.455, 8.489, 3.914], [2.697, 3.167, 10.474], [10.614, 5.862, 9.897], [4.866, 2.899, 5.923], [7.343, 7.662, 1.982], [6.398, 6.394, 8.103], [0.035, 2.482, 9.804], [0.059, 9.575, 6.25], [9.338, 7.162, 7.795], [8.64, 10.008, 0.473], [4.618, 7.899, 6.436], [8.759, 0.859, 5.964], [8.534, 10.581, 8.469], [4.7, 4.832, 9.784], [2.776, 10.171, 7.037], [9.23, 8.822, 2.983], [5.01, 9.848, 8.546], [0.471, 1.005, 7.468], [6.882, 5.447, 0.268], [5.856, 8.014, 10.253], [2.172, 3.628, 6.081], [8.885, 2.927, 2.948], [9.827, 0.574, 3.834], [0.786, 7.92, 0.314], [1.122, 4.597, 3.789], [10.353, 1.056, 0.96], [4.722, 6.159, 1.616], [7.496, 5.381, 2.735], [3.802, 7.343, 8.999], [9.011, 4.146, 0.824], [1.177, 2.247, 2.651], [0.971, 7.799, 4.649], [10.544, 2.688, 5.239], [9.999, 6.086, 2.073], [6.465, 6.564, 5.043], [8.302, 4.414, 8.967], [4.058, 1.621, 8.133], [2.356, 0.793, 1.019], [2.515, 10.43, 9.389], [8.643, 7.542, 10.457], [8.083, 1.852, 10.254], [7.329, 10.059, 4.408], [3.74, 6.399, 4.542], [1.139, 5.988, 6.237], [3.239, 8.705, 0.72], [2.362, 4.766, 8.386], [0.802, 4.222, 1.202], [0.903, 8.043, 8.001], [3.499, 2.683, 3.716], [8.883, 7.64, 5.343], [6.221, 3.098, 1.331], [2.633, 5.842, 0.058], [1.649, 0.949, 4.755], [3.749, 10.532, 3.269], [6.258, 0.959, 6.934], [7.933, 0.874, 2.302], [0.955, 9.851, 2.232], [1.98, 6.708, 2.489], [5.688, 4.139, 3.79]], "Si": [[4.985, 2.743, 4.33], [4.982, 7.341, 4.975], [1.418, 4.628, 7.108], [3.692, 0.048, 8.275], [3.112, 4.568, 9.798], [5.324, 2.228, 7.312]], "Ti": [[9.43, 0.677, 9.931], [8.376, 6.235, 1.076], [7.833, 8.349, 3.9], [8.136, 1.427, 4.13], [9.876, 4.149, 9.665], [7.603, 10.468, 6.974], [0.05, 7.71, 6.207], [1.278, 2.396, 0.699], [1.778, 2.914, 4.451], [7.341, 4.873, 4.555], [6.457, 4.837, 9.1], [7.908, 2.503, 1.264], [1.149, 9.997, 7.906], [4.167, 7.256, 0.153], [10.355, 7.694, 9.449], [1.775, 9.697, 0.366], [7.82, 6.977, 6.881], [1.089, 6.189, 1.063], [1.929, 6.315, 4.268], [10.15, 4.275, 2.678], [9.662, 10.458, 2.172], [5.208, 8.048, 8.161], [5.898, 4.855, 1.858], [9.355, 3.848, 6.001], [5.518, 10.281, 3.29], [7.133, 8.859, 0.614], [0.019, 0.758, 5.723], [2.075, 0.493, 2.906]]}}, "run_times": ["melt and quench on the learned potential PET-MAD-S 1.6 (with VASP's single points, to correct its pressure), 6 runs (99 to 102 atoms): 6,396 to 9,887 s each on 4 vCPUs (AMD EPYC).", "r²SCAN+rVV10 relaxation in VASP, 6 runs (99 to 102 atoms): 809 to 4,167 s each on 16 vCPUs (AMD EPYC, Intel Xeon).", "r²SCAN response to a field in VASP, 4 runs (99 to 102 atoms): 723 to 3,386 s each on 16 vCPUs (AMD EPYC, Intel Xeon).", "r²SCAN+rVV10 force constants in VASP, 4 runs (99 to 102 atoms): 733 to 1,431 s each on 16 vCPUs (AMD EPYC).", "r²SCAN+rVV10 elastic constants in VASP, 6 runs (99 to 102 atoms): 1,679 to 3,418 s each on 16 vCPUs (AMD EPYC).", "HSE06 levels in VASP, 4 runs (99 to 102 atoms): 245 to 322 s each on 16 vCPUs (AMD EPYC, Intel Xeon).", "r²SCAN optical spectrum in VASP, 4 runs (99 to 102 atoms): 316 to 838 s each on 16 vCPUs (AMD EPYC, Intel Xeon).", "r²SCAN response to a field in VASP (again, by damped steps, as the Born charges had missed their sum rule) (102 atoms): 7,454 s on 16 vCPUs (AMD EPYC)."]}